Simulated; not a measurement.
{"formula": "CuBSe2", "space_group": "I-42d", "property": "point defect", "of": {"defect": "Se vacancy"}, "method": {"name": "DD-RSH-CAM supercell at one k-point, with the atoms held where r²SCAN left them after a search in PBEsol, and corrected for its size", "program": "VASP 6.6.1, with our DFT code for the band gap and the permittivities, our DFT code for the step to the valence-band top, and pydefect 0.10.1 for the correction", "known_error": "Seven anion vacancies' levels were 0.2 eV from measured ones on average. Any check of this hybrid's levels against measurement, here or in the notes, used r²SCAN's step from the supercell's highest filled level to the valence-band top. None was repeated with the hybrid's own step, which is used here. That step is calculated in our DFT code, and is taken to be the same in VASP."}, "notes": ["The remaining notes are on the crystal's structure and ground state.", "r²SCAN puts Cu's and Ag's filled d levels too high, so such a compound's gap is typically 0.6 to 1.1 eV too narrow, and can close."], "caution": "Some of these results are doubtful; see the notes after them.", "structure": {"cell": {"a": 5.287, "c": 9.67}, "sites": [["Cu", "4a", 0, 0, 0], ["B", "4b", 0, 0, 0.5], ["Se", "8d", 0.2963, 0.25, 0.125]], "relaxed_in": "r²SCAN", "starting_structure": "a calculated one from the Materials Project"}, "values": {"host_band_gap_eV": 2.65, "stable_charges": [2, 0, -1, -2], "further_charges_may_be_stable": true, "transition_levels": [{"charges": "+2/0", "above_valence_band_eV": 0.53, "below_conduction_band_eV": 2.12}, {"charges": "0/-1", "above_valence_band_eV": 1.11, "below_conduction_band_eV": 1.55}, {"charges": "-1/-2", "above_valence_band_eV": 1.75, "below_conduction_band_eV": 0.91}]}, "ground_state": {"method": "r²SCAN", "program": "our DFT code", "energy_above_hull_meV_per_atom": 42, "magnetic_order": "none"}, "notes_on_the_results": {"notes": ["Charges from +2 to −4 were calculated, in a supercell of 48 atoms whose images lie 9.7 Å apart. There, at one mean-value k-point, away from Γ, VASP relaxed 21 defect structures with PBEsol, and then, with r²SCAN, the best at each charge that the defect held. A relaxation stops, often at its first step in the second functional, once it is predicted to gain under 4 meV more in the first or 8 meV in the second, and that gain is counted. One that runs out of steps may have up to 50 meV left. The size correction (after Kumagai and Oba) uses a static permittivity of 9.9.", "VASP then ran DD-RSH-CAM on seven of the defect's structures and on the perfect cell, with the atoms held. Those are the states that were stable in r²SCAN or might become so, and the hybrid hasn't tested any other charge. The valence-band top is the perfect cell's highest level, moved by DD-RSH-CAM's own step from its k-point to the true top, and the gap of 2.7 eV is DD-RSH-CAM's by our DFT code. The step from the perfect cell's highest filled level to the valence-band top is 0.46 eV, by two DD-RSH-CAM runs in our DFT code on r²SCAN's structures: the perfect supercell at its one k-point, and the crystal's own cell on a k-mesh. Having only one k-point shifts that level, usually downwards through the exact exchange, and counting the step from it cancels that error. DD-RSH-CAM's share of exact exchange falls from 100% at short range to 11% at long range, which is the inverse of the crystal's electronic permittivity, and is half way between at 0.4 Å. In our tests DD-RSH-CAM gives Cu₂O its measured gap, but makes those of CuCl, CuBr and CuI 0.5 to 0.8 eV too wide.", "The study in r²SCAN has these doubts. A charge more negative than −2 would be unusual for this defect, and isn't counted. Its last electrons may be trapped on the host's atoms beside it. With the Fermi level at the conduction-band bottom, B on Se's site and a distant vacancy of B together may cost less, so there this vacancy may turn into such a pair. Whether a charge more negative than −1 is stable isn't known, since that turns on an energy that this method can't give. The hybrid ran only on its structures, so a level beside a charge of −3 isn't settled here either.", "As the Fermi level rises through the gap, the defect's charge seems to go from +2 to 0, then −1, then −2, then −3. (+2/0) lies 0.53 eV above the valence-band top and 2.12 eV below the conduction-band bottom. It takes more than one electron at once (negative U), and there the charge +1 lies 0.54 eV higher. (0/−1) lies 1.11 eV above the valence-band top and 1.55 eV below the conduction-band bottom. (−1/−2) lies 1.75 eV above the valence-band top and 0.91 eV below the conduction-band bottom. (−2/−3) isn't settled, and came out 1.90 eV above the valence-band top and 0.75 eV below the conduction-band bottom.", "Counting from the valence-band top, the study from r²SCAN's energies, in HSE06's gap of 2.4 eV, has (+2/0) at 0.03 eV; (0/−1) at 1.05 eV; (−1/−3) at 1.46 eV. That puts (+2/0) 2.36 eV, (0/−1) 1.34 eV and (−1/−3) 0.93 eV below HSE06's conduction-band bottom. Not all of that study's levels are settled.", "At a charge of +2, its 2 nearest B (at first 2.09 Å away) move about 0.8 Å outwards, and its 2 nearest Cu (at first 2.38 Å away) move about 0.45 Å outwards. At a charge of 0, one Cu atom nearby moves 2.4 Å, into the empty site, and then has 2 B at 2.09 Å and 1 Cu at 2.54 Å. At a charge of −1, with one unpaired electron and 64% of the atoms' spin on one Cu and two B, one Cu atom nearby moves 2.5 Å, into the empty site, and then has 2 B at 2.03 Å and 1 Cu at 2.50 Å. At a charge of −2, one Cu atom nearby moves 2.6 Å, into the empty site, and then has 2 B at 1.97 Å and 1 Cu at 2.29 Å, while one other Cu atom moves 1.3 Å. At a charge of −3, with one unpaired electron and 56% of the atoms' spin on one B and one Cu, one B atom nearby moves 2.7 Å, into the empty site, and then has 1 B at 1.63 Å and 2 Cu at 1.96 Å.", "At a charge of 0, DD-RSH-CAM leaves a force of 0.8 eV/Å, net of any in the perfect cell, on an atom, so that state might gain up to some tenths of an eV by relaxing.", "At a charge of 0 at least one starting structure didn't settle, or rearranged the whole cell, and is left out.", "At a charge of 0, −1 and −2 it has in effect become Cu on Se's site beside a vacancy of Cu. At a charge of −3 it has in effect become B on Se's site beside a vacancy of B. No barrier to that change was calculated, so a plain vacancy may persist, with other levels. Only the nearest neighbours are listed, so longer bonds may be left out."]}, "run_times": {"this_property": ["Our DFT code, r²SCAN DFPT permittivity and Born charges with their ground state (8 atoms, 5×5×5 k-mesh, 5×5×5 k-mesh for the density and further k-points of its own for the field's response): 31 s on 4 vCPUs (AMD EPYC).", "Our DFT code, RPA@r²SCAN dielectric matrix at one q-point with its ground state (8 atoms, 9 k-points, 1,213 empty bands, 150 eV screening cutoff): 27 s on 16 vCPUs (AMD EPYC).", "Our DFT code, DD-RSH-CAM single point (8 atoms, 75 k-points): 21 s on 16 vCPUs (AMD EPYC).", "Our DFT code, DD-RSH-CAM's screened stand-in single point with band energies (8 atoms, 75 k-points, bands at 2 k-points): 42 s on 16 vCPUs (AMD EPYC).", "Our DFT code, r²SCAN single point (8 atoms, 75 k-points): 4 s on 4 vCPUs (AMD EPYC).", "Our DFT code, HSE06 single point with band energies (8 atoms, 75 k-points, bands at 2 k-points): 17 s on 16 vCPUs (AMD EPYC).", "Our DFT code, r²SCAN single point with band energies (8 atoms, 147 k-points, bands at 4 k-points): 13 s on 4 vCPUs (AMD EPYC).", "Our DFT code, r²SCAN DFPT Γ-point phonons, permittivity and Born charges with their ground state (8 atoms, 5×5×5 k-mesh, 5×5×5 k-mesh for the density and further k-points of its own for the field's response): 31 s on 16 vCPUs (Intel Xeon).", "pydefect, finite-size charge corrections, 29 runs: 2 to 3 s each on 4 vCPUs (Intel Xeon), summing to 61 s.", "Our DFT code, DD-RSH-CAM single point of the perfect supercell for the step to the valence-band top (48 atoms, 1 k-point): 19 s on 16 vCPUs (Intel Xeon).", "Our DFT code, DD-RSH-CAM single point with band edges for the step to the valence-band top (8 atoms, 180 k-points): 31 s on 16 vCPUs (Intel Xeon).", "Its runs, timed or not, include those on the perfect crystal, and the semilocal search for the defect's structures."]}}